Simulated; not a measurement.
{"formula": "In3AlAs4", "space_group": "P-43m", "property": "a dopant's or impurity's charge states, levels and formation energy", "of": {"defect": "Sn on As's site"}, "series": ["Guests on As's site in In3AlAs4 (P-43m)", "Sn on As's site in different crystals"], "results": {"r²SCAN+rVV10": {"method": {"name": "r²SCAN+rVV10 supercell at one k-point, searched from several starting structures in PBEsol, corrected for its size, and set against HSE06's band edges, with the energies of the states that are stable or nearly so from a larger supercell of 96 atoms at four k-points", "program": "VASP 6.6.1 for the supercells and the alignment of the band edges, and our DFT code for the host's permittivities, gap in HSE06 and competing phases, with our own scripts for the search, the relaxations and the size correction", "known_error": "As it's run here, 23 levels of single acceptors were 0.20 eV from measured ones on average, or 48% of their mean depth, and mostly too deep. It gave no value for 1 more, which may be the harder ones. The tests of the method as it's run here weren't blind: the calculation, and our rules for which values count, were refined after results on those cases had been seen, though nothing was fitted to them. With earlier builds and no larger supercell, a blind test missed our pass mark on 15 acceptors, whose depths were 0.20 eV from measured ones on average (75% of the mean depth), and mostly too large. Localised holes have come out as much as 0.8 eV too deep, which for Zn in Ga₂O₃ was 108% of the measured depth. Formation energies were checked only for 8 interstitial 3d metals in Si, and were 0.43 eV (16%) from measured ones on average, and mostly too low.", "formation_energies": "They are VASP's, all shifted by under 0.01 eV, which is our DFT code's difference from it on single points at a charge of −1, each with its own elements. That is because VASP's PAW files here are lighter."}, "values": {"host_band_gap_in_HSE06_eV": 1.04, "stable_charges": [1, 0, -1], "transition_levels": [{"charges": "+1/0", "above_valence_band_eV": null, "below_conduction_band_eV": null}, {"charges": "0/-1", "rests_on": "the carrier's orbital in the distorted cell without it, which avoids self-interaction", "above_valence_band_eV": 0.53, "below_conduction_band_eV": 0.5}], "formation_energy_with_fermi_level_at_valence_band_top_eV": {"+1": 1.13, "0": 1.25, "-1": 1.79}, "formation_energy_with_fermi_level_in_mid_gap_eV": 1.25, "growth_for_these_energies": {"favours_the_defect": "most", "chemical_potentials_from_elements_at_0_K_eV": {"Sn": 0.0, "As": -0.72}, "in_equilibrium_with": ["the phases into which the crystal would decompose, in its place", "elemental In", "elemental Sn", "solid InAs from the Materials Project"]}, "unpaired_electrons": {"+1": null, "0": 1, "-1": 0}}, "bader_charges": {"method": "Bader's partition of r²SCAN+rVV10's density in our DFT code, on VASP's structures and spins, in units of e. They are usually much smaller than formal charges.", "by_the_cell's_charge": {"+1": {"guest": -0.51, "atom_that_it_replaces": -1.15, "nearest_neighbours": [{"element": "In", "count": 3, "mean_charge": 0.68, "in_the_perfect_crystal": 0.84}, {"element": "Al", "count": 1, "mean_charge": 2.0, "in_the_perfect_crystal": 2.08}]}, "−1": {"guest": -0.71, "atom_that_it_replaces": -1.15, "nearest_neighbours": [{"element": "In", "count": 3, "mean_charge": 0.62, "in_the_perfect_crystal": 0.84}, {"element": "Al", "count": 1, "mean_charge": 1.97, "in_the_perfect_crystal": 2.08}]}}}, "second_code": {"method": "Our DFT code repeated the stable states in r²SCAN+rVV10 as single points on VASP's structures and spins, with its own PAW files and its own energies of the elements. It then searched each for a lower electronic state, with the spin free and the atoms held. The structures, the band edges, any change in a larger supercell and any hydrogen-like estimate are taken from the first calculation, so those aren't checked. For a localised carrier only the closed shell at its structure was repeated, since its energy is taken from that.", "levels_above_valence_band": {"(0/−1)": {"VASP_eV": 0.53, "dft_eV": 0.53, "difference_as_percent_of_the_gap": -0.6}}, "formation_energy_from_the_elements_in_mid_gap": {"VASP_eV": 1.98, "dft_eV": 1.98, "difference_as_percent": 0.1}, "search_by_charge": {"+1": "It found no state more than 0.05 eV lower.", "−1": "It found no state more than 0.05 eV lower."}}}, "HSE06": {"method": {"name": "HSE06 supercell at one k-point, with the atoms relaxed from where r²SCAN+rVV10 left them after a search in PBEsol, and corrected for its size, with r²SCAN+rVV10's changes of energy in a larger supercell of 96 atoms at four k-points", "program": "Our DFT code, after the semilocal runs in VASP 6.6.1, with our own scripts for the search, the relaxations and the size correction", "known_error": "As it's run here, 22 levels of single acceptors were 0.12 eV from measured ones on average, or 29% of their mean depth. It gave no value for 2 more, which may be the harder ones. The tests of the method as it's run here weren't blind: the calculation, and our rules for which values count, were refined after results on those cases had been seen, though nothing was fitted to them. It usually binds a localised hole less deeply than the study in r²SCAN does."}, "values": {"host_band_gap_eV": 1.04, "stable_charges": [1, 0, -1], "transition_levels": [{"charges": "+1/0", "above_valence_band_eV": 0.11, "below_conduction_band_eV": 0.93}, {"charges": "0/-1", "above_valence_band_eV": 0.51, "below_conduction_band_eV": 0.53}]}}, "DD-RSH-CAM": {"method": {"name": "DD-RSH-CAM supercell at one k-point, with the atoms relaxed from where r²SCAN+rVV10 left them after a search in PBEsol, and corrected for its size, with r²SCAN+rVV10's changes of energy in a larger supercell of 96 atoms at four k-points", "program": "Our DFT code, after the semilocal runs in VASP 6.6.1, with our own scripts for the search, the relaxations and the size correction", "known_error": "As it's run here, 20 levels of single acceptors were 0.53 eV from measured ones on average, or 122% of their mean depth, and mostly too deep. We count that as a miss. It gave no value for 4 more, which may be the harder ones. The tests of the method as it's run here weren't blind: the calculation, and our rules for which values count, were refined after results on those cases had been seen, though nothing was fitted to them. Localised holes have come out over 1 eV too deep, which for Li in MgO is over 150% of the measured depth."}, "values": {"host_band_gap_eV": 1.15, "stable_charges": [1, 0, -1], "transition_levels": [{"charges": "+1/0", "above_valence_band_eV": 0.16, "below_conduction_band_eV": 0.99}, {"charges": "0/-1", "above_valence_band_eV": 0.57, "below_conduction_band_eV": 0.58}]}}}, "formation_energy_from_the_elements_in_mid_gap": {"about": "The guest comes from its element at 0 K, and any atom that it replaces returns to its own, so no compound limits their chemical potentials. The Fermi level is in the middle of HSE06's gap, and each method has its own lowest charge there. The elements have r²SCAN's structures and magnetic orders in each method, but for weak moments and moves worth under 0.05 eV, and any change that r²SCAN found in a larger supercell is added in each. Unless it's noted otherwise, the r²SCAN and rev-vdW-DF2 values are VASP's, shifted by our DFT code's difference from it on single points in r²SCAN. The HSE06 value comes from the same code and supercells as its levels, with no dispersion forces. The rev-vdW-DF2 value comes from single points in VASP on r²SCAN's structures and spins, at each charge within 0.5 eV of the lowest in r²SCAN. HSE06's and rev-vdW-DF2's formation energies haven't been checked against measurements. The charge in mid-gap is 0 in r²SCAN+rVV10, −1 in HSE06.", "r²SCAN+rVV10": {"program": "VASP, shifted towards our DFT code", "charge": 0, "energy_eV": 1.98}, "HSE06": {"program": "our DFT code", "charge": -1, "energy_eV": 2.08, "by_charge_with_fermi_level_at_valence_band_top_eV": {"+1": 1.99, "0": 2.09, "−1": 2.6}}, "rev-vdW-DF2": {"no_value": "In r²SCAN the state in mid-gap has a localised carrier that this functional isn't expected to hold, so it wasn't run."}, "agreement": {"on_the_sign": "they agree", "spread_eV": 0.1, "spread_as_percent_of_the_mean_size": 5}}, "explaining_quantities": {"about": "These are for the first supercell, and the charges that came out stable, except those whose energy is only an estimate. Each functional relaxes from the last one's structure, and stops once it's predicted to gain under 8 meV more (16 in r²SCAN, after its first step), so distances may be a few hundredths of an Å off its own minimum, or still the last one's. One k-point can split bonds that should be equal, by as much as 6% for a soft centre in a narrow gap, and so a splitting of that size doesn't show a real distortion. A guest's move off its site may be false too. Orbitals are Kohn–Sham ones at the supercell's one k-point, which misses the band edges, and count from that functional's own valence-band top with no correction for the cell's charge, so they aren't transition levels. The nearest atoms needn't all be bonded.", "host_band_edges_on_r²SCAN+rVV10's_structure_with_the_mean_potentials_aligned": {"r²SCAN+rVV10": {"valence_band_top_eV": 0.0, "conduction_band_bottom_eV": 0.74}, "HSE06": {"valence_band_top_eV": -0.17, "conduction_band_bottom_eV": 0.87}}, "host_static_permittivity_in_r²SCAN_principal_values": [13.6, 13.6, 13.6], "r²SCAN+rVV10": {"moments_and_shares": "within VASP's atomic spheres", "nearest_atoms_of_the_replaced_atom_Å": {"Al": [2.48], "In": [2.62, 2.62, 2.62]}, "by_charge": {"+1": {"is_settled": false, "nearest_atoms_Å": {"Al": [2.62], "In": [2.85, 2.85, 2.87]}, "guest_off_its_site_Å": 0.13, "largest_move_of_a_host_atom_Å": 0.27, "the_cell's_moment_μB": 2, "moment_on_the_guest_μB": 0.39, "highest_filled_orbital": {"eV": -0.26, "percent_on_the_guest": 20}, "lowest_empty_orbital": {"eV": 0.08, "percent_on_the_guest": 28}}, "0": {"nearest_atoms_Å": {"Al": [2.61], "In": [2.73, 2.76, 2.83]}, "guest_off_its_site_Å": 0.1, "largest_move_of_a_host_atom_Å": 0.22, "percent_of_the_trapped_carrier_on_the_guest": 29}, "-1": {"no_atom_moved_in_this_functional": true, "nearest_atoms_Å": {"Al": [2.6], "In": [2.68, 2.69, 2.69]}, "guest_off_its_site_Å": 0.03, "largest_move_of_a_host_atom_Å": 0.15, "the_cell's_moment_μB": 0, "highest_filled_orbital": {"eV": 0.01, "percent_on_the_guest": 25}, "lowest_empty_orbital": {"eV": 2.11, "percent_on_the_guest": 0}}}}, "HSE06": {"moments_and_shares": "Hirshfeld's and Voronoi's, in our DFT code", "nearest_atoms_of_the_replaced_atom_Å": {"Al": [2.48], "In": [2.62, 2.62, 2.62]}, "by_charge": {"+1": {"nearest_atoms_Å": {"Al": [2.62], "In": [2.86, 2.86, 2.89]}, "guest_off_its_site_Å": 0.12, "largest_move_of_a_host_atom_Å": 0.27, "the_cell's_moment_μB": 2, "moment_on_the_guest_μB": 0.63, "highest_filled_orbital": {"eV": -0.28, "percent_on_the_guest": 17}, "lowest_empty_orbital": {"eV": 0.41, "percent_on_the_guest": 27}}, "0": {"no_atom_moved_in_this_functional": true, "nearest_atoms_Å": {"Al": [2.61], "In": [2.73, 2.76, 2.83]}, "guest_off_its_site_Å": 0.1, "largest_move_of_a_host_atom_Å": 0.22, "the_cell's_moment_μB": 1, "moment_on_the_guest_μB": 0.3, "highest_filled_orbital": {"eV": -0.15, "percent_on_the_guest": 21}, "lowest_empty_orbital": {"eV": 0.56, "percent_on_the_guest": 26}}, "-1": {"nearest_atoms_Å": {"Al": [2.59], "In": [2.71, 2.71, 2.71]}, "guest_off_its_site_Å": 0.04, "largest_move_of_a_host_atom_Å": 0.15, "the_cell's_moment_μB": 0, "highest_filled_orbital": {"eV": 0.03, "percent_on_the_guest": 23}, "lowest_empty_orbital": {"eV": 2.47, "percent_on_the_guest": 0}}}}, "DD-RSH-CAM": {"moments_and_shares": "Hirshfeld's and Voronoi's, in our DFT code", "nearest_atoms_of_the_replaced_atom_Å": {"Al": [2.48], "In": [2.62, 2.62, 2.62]}, "by_charge": {"+1": {"no_atom_moved_in_this_functional": true, "nearest_atoms_Å": {"Al": [2.62], "In": [2.85, 2.85, 2.87]}, "guest_off_its_site_Å": 0.13, "largest_move_of_a_host_atom_Å": 0.27, "the_cell's_moment_μB": 2, "moment_on_the_guest_μB": 0.61, "highest_filled_orbital": {"eV": -0.26, "percent_on_the_guest": 17}, "lowest_empty_orbital": {"eV": 0.43, "percent_on_the_guest": 26}}, "0": {"no_atom_moved_in_this_functional": true, "nearest_atoms_Å": {"Al": [2.61], "In": [2.73, 2.76, 2.83]}, "guest_off_its_site_Å": 0.1, "largest_move_of_a_host_atom_Å": 0.22, "the_cell's_moment_μB": 1, "moment_on_the_guest_μB": 0.3, "highest_filled_orbital": {"eV": -0.12, "percent_on_the_guest": 22}, "lowest_empty_orbital": {"eV": 0.64, "percent_on_the_guest": 26}}, "-1": {"nearest_atoms_Å": {"Al": [2.59], "In": [2.71, 2.72, 2.72]}, "guest_off_its_site_Å": 0.05, "largest_move_of_a_host_atom_Å": 0.16, "the_cell's_moment_μB": 0, "highest_filled_orbital": {"eV": 0.07, "percent_on_the_guest": 23}, "lowest_empty_orbital": {"eV": 2.5, "percent_on_the_guest": 1}}}}}, "structure": {"host": {"relaxed_in": "r²SCAN+rVV10", "relaxed_by": "our DFT code", "cell": {"a": 5.973}, "sites": [["In", "3c", 0, 0.5, 0.5], ["Al", "1a", 0, 0, 0], ["As", "4e", 0.2392, 0.2392, 0.2392]], "starting_structure": "an ordered model of a disordered alloy, made by putting other elements into a structure from the Materials Project or the Crystallography Open Database and relaxing it with the learned potential PET-OMat"}, "defect_in_r²SCAN+rVV10": {"supercell_vectors_Å": [[-5.973, -5.973, 5.973], [-5.973, 5.973, 5.973], [-5.973, 0.0, -11.945]], "the_16_nearest_atoms_from_the_guest_by_charge_Å": {"+1, not settled": [["Al", -1.53, -1.51, -1.5], ["In", 1.77, 1.75, -1.38], ["In", 1.77, -1.38, 1.76], ["In", -1.41, 1.78, 1.76], ["As", 0.05, -2.84, -2.84], ["As", -2.85, 0.06, -2.85], ["As", -2.87, -2.86, 0.06], ["As", 0.06, -2.78, 3.18], ["As", 0.06, 3.18, -2.78], ["As", -2.81, 0.07, 3.17], ["As", 3.19, -2.79, 0.05], ["As", -2.8, 3.19, 0.06], ["As", 3.21, 0.07, -2.78], ["As", 0.12, 3.25, 3.24], ["As", 3.26, 3.25, 0.11], ["As", 3.26, 0.11, 3.25]], "0": [["Al", -1.48, -1.52, -1.52], ["In", -1.38, 1.62, 1.7], ["In", 1.78, 1.59, -1.39], ["In", 1.79, -1.41, 1.67], ["As", -2.83, 0.03, -2.88], ["As", -2.85, -2.88, 0.02], ["As", 0.05, -2.88, -2.88], ["As", 0.1, 3.12, -2.79], ["As", 0.07, -2.79, 3.12], ["As", -2.79, 3.15, 0.07], ["As", -2.84, 0.04, 3.19], ["As", 3.22, -2.84, 0.01], ["As", 3.25, 0.03, -2.86], ["As", 0.1, 3.18, 3.19], ["As", 3.25, 3.18, 0.04], ["As", 3.26, 0.06, 3.21]], "-1": [["Al", -1.49, -1.51, -1.49], ["In", -1.4, 1.63, 1.61], ["In", 1.61, -1.42, 1.62], ["In", 1.6, 1.63, -1.42], ["As", -2.87, 0.01, -2.88], ["As", -2.88, -2.89, 0.01], ["As", 0.02, -2.9, -2.88], ["As", -2.85, 0.04, 3.13], ["As", 3.16, 0.05, -2.83], ["As", 3.15, -2.87, 0.05], ["As", 0.04, -2.87, 3.16], ["As", -2.86, 3.17, 0.05], ["As", 0.05, 3.19, -2.87], ["As", 3.16, 3.18, 0.02], ["As", 3.16, 0.01, 3.17], ["As", 0.02, 3.18, 3.18]]}}}, "notes": {"on all the methods": ["Charges from +3 to −1 were calculated, in a supercell of 48 atoms whose images lie 10.3 Å apart. There, at one mean-value k-point, away from Γ, VASP relaxed 40 defect structures with PBEsol, and then, with r²SCAN+rVV10, the best at each charge that the defect held. A relaxation stops, often at its first step in the second functional, once it is predicted to gain under 4 meV more in the first or 8 meV in the second (16 after its first step), and that gain is counted. One that runs out of steps may have up to 50 meV left. The size correction (after Kumagai and Oba) uses a static permittivity of 13.6. Of the structures in PBEsol, 16 began from random distortions, at charges of +2, +1, 0 and −1. Where PBEsol left other forms near the best there, the lowest few were relaxed in r²SCAN+rVV10 too. That stage found no clearly lower state that is counted.", "Only the nearest neighbours are listed, so longer bonds may be left out.", "Every value leaves out spin–orbit coupling, which in r²SCAN+rVV10 narrows the host's gap by 0.10 eV (14%).", "The host was relaxed with its symmetry kept. On a coarser k-mesh that both codes took, VASP's gap with the supercell's PAW files differs from our DFT code's in HSE06 by −0.013 eV (−1.3%), and in DD-RSH-CAM by −0.074 eV (−6.4%). The conduction-band bottom is set by our DFT code's gap, so depths below it from VASP's cells would change by as much against VASP's own.", "DD-RSH-CAM's share of exact exchange comes from the electronic permittivity in r²SCAN, and wasn't made self-consistent. Fitted to the screening in the random-phase approximation on r²SCAN's bands, its inverse range is 1.17 Å⁻¹.", "The search can still miss a lower structure. In 91 settled defects of a random sample, twelve further random starting structures at each charge that they held lowered the least energy at some Fermi level by over 0.1 eV in 11, in r²SCAN's first supercell. The median of those falls was 0.4 eV (17% of the gap), and the largest 1.9 eV. Counting unstable charges too, 27 of 424 states fell by over 0.1 eV. This record's values include no such further random structures.", "To scale any error here, 0.1 eV is 9.6% of this crystal's gap in HSE06. The tests and other runs of ours that the methods' notes cite mostly used earlier builds of the programs."], "on r²SCAN+rVV10": ["Aligned by the mean electrostatic potential, HSE06's valence-band top lies 0.17 eV below r²SCAN+rVV10's, and its conduction-band bottom 0.13 eV above r²SCAN+rVV10's, whose gap is 0.74 eV with the supercell's settings. Unless it is said below, a deep level stays put while those edges move, so its depth changes by that edge's shift.", "With r²SCAN+rVV10, VASP also relaxed the states that are stable or nearly so in a larger supercell, of 96 atoms whose images lie 14.6 Å apart, and corrected them likewise. That changed their energies by −0.22 eV at +1, −0.05 eV at 0, −0.11 eV at 0 with the hole trapped and +0.02 eV at −1. In that cell they and the perfect crystal were last relaxed with four k-points in place of one, which by itself changed their energies by up to 0.09 eV, except that a state with a trapped or a widely spread carrier kept one, and takes that change from a state without it. The results include those changes, while the structures and the relaxation that follows a capture are the first cell's. Any other charge takes the change of the nearest one that was repeated without a trapped carrier. Counting from the valence-band top, the first cell alone gave (+1/0) unsettled at 0.02 eV; (0/−1) at 0.40 eV. A still larger cell might move (0/−1) by up to as much again, either way.", "The level (+1/0) isn't settled, since if the localised hole comes out too deep, it comes out too near the valence band. The crossing (+1/−1) doesn't depend on that, and lies 0.33 eV above the valence-band top. At the level (0/−1) the hole is localised on and around one Sn (one with 1 Al and 3 In neighbours), though it is at the point of spreading. Its energy is taken from the orbital that it empties, in the distorted cell with that orbital filled, since r²SCAN would spread it out, and moves with the valence-band top from r²SCAN to HSE06.", "At a charge of −1, it has 1 Al at 2.60 Å and 3 In at 2.69 Å, where As had 1 Al at 2.47 Å and 3 In at 2.63 Å. At a charge of +1, with two unpaired electrons and 33% of the atoms' spin on one Sn, it has 1 Al at 2.62 Å and 3 In at 2.85 to 2.87 Å, where As had 1 Al at 2.47 Å and 3 In at 2.63 Å. At a charge of 0 the defect has the localised hole. 29% of its orbital is on one Sn, with 22% in all on two In and 14% in all on two As nearby. The Sn's bond to Al, of 2.60 Å, hardly changes, and its 3 bonds to In, of 2.69 Å, lengthen by between 0.04 and 0.14 Å.", "These energies put the crystal 8 meV per atom above its competing phases of other formulas, which is within the functional's error, so it is taken as level with them, which narrows the chemical potentials' range or fixes them.", "The following capture's numbers are only for information, and aren't settled, since the carrier is loosely trapped, and in an earlier test in GaN such a one's emission came out 0.8 eV too low, or 23% of its gap. At a charge of 0 the defect can capture an electron from the conduction-band bottom, which frees 0.50 eV. The atoms then move, by 3.3 amu^½ Å in mass-weighted distance, and give 0.21 eV to phonons, so the emission peaks at 0.29 eV. Of that relaxation, 0.04 eV is the correction for the cell's size, mostly for the ions' polarisation beyond it. The motion and its forces are only those within the cell. By the forces that set off that motion, the phonons' mean energy is 20 meV, and so the Huang–Rhys factor is 10. That makes the band 0.15 eV wide at half its height in the cold, and 0.25 eV at 300 K. The two states' parabolas cross 0.10 eV up, which is the classical barrier to capture without light. Any error in HSE06's gap passes into these energies.", "The spin isn't settled, since in the first supercell, with no unpaired electrons the charge of +1 lies only about 0.02 eV higher than with two.", "These numbers aren't settled, and are only for information. Counted from the valence-band top, the runs put the level (+1/0) at 0.12 eV.", "At a charge of +3 and +2, where it isn't stable, the last carriers may be the band's own, which only so small a cell holds near the defect. In GaN, two holes that spread as far over their neighbours as this one still came out about 0.2 eV too deep, or 6% of its gap, in the larger supercell. The charge 0 is stable by only 0.20 eV, which is within this method's error, so it may not be stable at all.", "The chemical potentials rest on energies at 0 K in r²SCAN+rVV10, by our DFT code, of the elements, the host and any competing phases, each relaxed within its symmetry and searched for lower magnetic states in small cells. Those phases were picked from lists of known and predicted crystals by earlier calculations and learned potentials' estimates, so one may have been missed. Unmeasured cells that seem to be only the host with a little of the guest weren't counted."], "on HSE06": ["Our DFT code then relaxed the perfect cell and eight of the defect's structures in HSE06, on the same lattice but without dispersion forces. The perfect cell's atoms hardly moved. The valence-band top and the gap of 1.04 eV are HSE06's by our DFT code for the crystal's own cell, whose atoms were relaxed likewise, but on a k-mesh and with its symmetry kept. That hardly changed the gap.", "At each structure's end our DFT code searched for a lower electronic state, with the net spin free. The atoms were held in that search, so it can miss a state that is lower only once they have moved. For the states that count it found none more than 0.03 eV lower.", "With r²SCAN+rVV10, VASP also relaxed the states that are stable or nearly so in a larger supercell, of 96 atoms whose images lie 14.6 Å apart, and corrected them likewise. That changed their energies by −0.22 eV at +1, −0.11 eV at 0 and +0.02 eV at −1. In that cell they and the perfect crystal were last relaxed with four k-points in place of one, which by itself changed their energies by up to 0.09 eV, except that a state with a trapped or a widely spread carrier kept one, and takes that change from a state without it. HSE06 wasn't run in that cell, and its energies at those charges are given the same changes. A still larger cell might move a level by up to as much again, either way. Any other charge takes the change of the nearest one that was repeated without a trapped carrier. Where its own hole is spread and not trapped, that state takes the change of the one without it.", "As the Fermi level rises through the gap, the defect's charge goes from +1 to 0, then −1. (+1/0) lies 0.11 eV above the valence-band top and 0.93 eV below the conduction-band bottom. (0/−1) lies 0.51 eV above the valence-band top and 0.53 eV below the conduction-band bottom.", "Counting from the valence-band top, the study from r²SCAN+rVV10's energies, in the same gap, has (+1/0) unsettled at 0.12 eV; (0/−1) at 0.53 eV. That study's energy at a charge of 0 isn't plain r²SCAN's, whose self-interaction tends to spread a carrier. The trapped hole's energy is taken from its orbital, as calculated in the same structure without that carrier.", "At a charge of −1, it has 1 Al at 2.59 Å and 3 In at 2.71 Å, where As had 1 Al at 2.47 Å and 3 In at 2.63 Å. At a charge of 0, with one unpaired electron and 44% of the atoms' spin on one Sn and one In, it has 1 Al at 2.61 Å and 3 In at 2.73 to 2.83 Å, where As had 1 Al at 2.47 Å and 3 In at 2.63 Å. At a charge of +1, with two unpaired electrons and 32% of the atoms' spin on one Sn, it has 1 Al at 2.62 Å and 3 In at 2.86 to 2.89 Å, where As had 1 Al at 2.47 Å and 3 In at 2.63 Å.", "The defect's own relaxation in HSE06 gained 0.11 eV at +3, 0.02 eV at +2, 0.01 eV at +1, 0.00 eV at 0 and 0.01 eV at −1. With self-interaction taken out, the study in r²SCAN traps a hole 0.53 eV from the valence-band top, at a charge of 0. Methods can differ by half an eV or more on such a carrier, even on one structure.", "At a charge of 0 the defect can capture an electron from the conduction-band bottom, which frees 0.53 eV. The atoms then move, by 3.1 amu^½ Å in mass-weighted distance, and give 0.21 eV to phonons, so the emission peaks at 0.32 eV. Of that relaxation, 0.03 eV is the correction for the cell's size, mostly for the ions' polarisation beyond it. The motion and its forces are only those within the cell. By the forces that set off that motion, the phonons' mean energy is 21 meV, and so the Huang–Rhys factor is 10. That makes the band 0.16 eV wide at half its height in the cold, and 0.25 eV at 300 K. The two states' parabolas cross 0.12 eV up, which is the classical barrier to capture without light. Any error in HSE06's gap passes into these energies. Stiff modes rule the phonons' mean energy, so the Huang–Rhys factor is a lower bound. This hybrid's light, as it's calculated here, wasn't checked against measurement. This capture's relaxation rests on one k-point in the first supercell, and has no usable check on more. ", "The level (+1/0) lies so near the valence-band top that the charge +1 may not be stable."], "on DD-RSH-CAM": ["Our DFT code then relaxed the perfect cell and eight of the defect's structures in DD-RSH-CAM, on the same lattice but without dispersion forces. The perfect cell's atoms hardly moved. The valence-band top and the gap of 1.15 eV are DD-RSH-CAM's by our DFT code for the crystal's own cell, whose atoms were relaxed likewise, but on a k-mesh and with its symmetry kept. That hardly changed the gap. DD-RSH-CAM's share of exact exchange falls from 100% at short range to 9% at long range, which is the inverse of the crystal's electronic permittivity, and is half way between at 0.4 Å.", "At each structure's end our DFT code searched for a lower electronic state, with the net spin free. The atoms were held in that search, so it can miss a state that is lower only once they have moved. For the states that count it found none more than 0.03 eV lower.", "With r²SCAN+rVV10, VASP also relaxed the states that are stable or nearly so in a larger supercell, of 96 atoms whose images lie 14.6 Å apart, and corrected them likewise. That changed their energies by −0.22 eV at +1, −0.11 eV at 0 and +0.02 eV at −1. In that cell they and the perfect crystal were last relaxed with four k-points in place of one, which by itself changed their energies by up to 0.09 eV, except that a state with a trapped or a widely spread carrier kept one, and takes that change from a state without it. DD-RSH-CAM wasn't run in that cell, and its energies at those charges are given the same changes. A still larger cell might move a level by up to as much again, either way. Any other charge takes the change of the nearest one that was repeated without a trapped carrier. Where its own hole is spread and not trapped, that state takes the change of the one without it.", "As the Fermi level rises through the gap, the defect's charge goes from +1 to 0, then −1. (+1/0) lies 0.16 eV above the valence-band top and 0.99 eV below the conduction-band bottom. (0/−1) lies 0.57 eV above the valence-band top and 0.58 eV below the conduction-band bottom.", "Counting from the valence-band top, the study from r²SCAN+rVV10's energies, in HSE06's gap of 1.0 eV, has (+1/0) unsettled at 0.12 eV; (0/−1) at 0.53 eV. That puts (0/−1) 0.50 eV below HSE06's conduction-band bottom. That study's energy at a charge of 0 isn't plain r²SCAN's, whose self-interaction tends to spread a carrier. The trapped hole's energy is taken from its orbital, as calculated in the same structure without that carrier.", "At a charge of −1, it has 1 Al at 2.59 Å and 3 In at 2.71 Å, where As had 1 Al at 2.47 Å and 3 In at 2.63 Å. At a charge of 0, with one unpaired electron and 44% of the atoms' spin on one Sn and one In, it has 1 Al at 2.61 Å and 3 In at 2.73 to 2.83 Å, where As had 1 Al at 2.47 Å and 3 In at 2.63 Å. At a charge of +1, with two unpaired electrons and 31% of the atoms' spin on one Sn, it has 1 Al at 2.62 Å and 3 In at 2.85 to 2.87 Å, where As had 1 Al at 2.47 Å and 3 In at 2.63 Å.", "The defect's own relaxation in DD-RSH-CAM gained 0.04 eV at +3, 0.01 eV at +2, 0.00 eV at +1, 0.00 eV at 0 and 0.01 eV at −1. With self-interaction taken out, the study in r²SCAN traps a hole 0.53 eV from the valence-band top, at a charge of 0. Methods can differ by half an eV or more on such a carrier, even on one structure.", "At a charge of 0 the defect can capture an electron from the conduction-band bottom, which frees 0.58 eV. The atoms then move, by 3.1 amu^½ Å in mass-weighted distance, and give 0.20 eV to phonons, so the emission peaks at 0.39 eV. Of that relaxation, 0.03 eV is the correction for the cell's size, mostly for the ions' polarisation beyond it. The motion and its forces are only those within the cell. By the forces that set off that motion, the phonons' mean energy is 21 meV, and so the Huang–Rhys factor is 9.6. That makes the band 0.15 eV wide at half its height in the cold, and 0.24 eV at 300 K. The two states' parabolas cross 0.19 eV up, which is the classical barrier to capture without light. Any error in DD-RSH-CAM's gap passes into these energies. Stiff modes rule the phonons' mean energy, so the Huang–Rhys factor is a lower bound. This hybrid's light, as it's calculated here, wasn't checked against measurement. This capture's relaxation rests on one k-point in the first supercell, and has no usable check on more. "]}, "run_times": ["HSE06 single point, with a search for lower states, in our DFT code, 2 runs (48 atoms): 73 to 138 s each on 8 vCPUs (AMD EPYC).", "HSE06 relaxation, with a search for lower states, in our DFT code, 9 runs (48 atoms): 60 to 2,491 s each on 8 vCPUs (AMD EPYC, Intel Xeon).", "HSE06 band edges of the host in our DFT code (8 atoms): 7 s on 16 vCPUs (AMD EPYC).", "HSE06 relaxation of the host's own cell in our DFT code (8 atoms): 22 s on 8 vCPUs (Intel Xeon).", "HSE06 band edges of the host in our DFT code (8 atoms): 18 s on 8 vCPUs (AMD EPYC).", "DD-RSH-CAM single point, with a search for lower states, in our DFT code, 2 runs (48 atoms): 147 to 179 s each on 8 vCPUs (AMD EPYC, Intel Xeon).", "DD-RSH-CAM relaxation, with a search for lower states, in our DFT code, 9 runs (48 atoms): 82 to 2,186 s each on 8 vCPUs (AMD EPYC, Intel Xeon).", "DD-RSH-CAM band edges of the host in our DFT code (8 atoms): 8 s on 16 vCPUs (AMD EPYC).", "DD-RSH-CAM relaxation of the host's own cell in our DFT code (8 atoms): 57 s on 8 vCPUs (Intel Xeon).", "DD-RSH-CAM band edges of the host in our DFT code (8 atoms): 63 s on 8 vCPUs (Intel Xeon).", "HSE06 single point of a reference in our DFT code, 2 runs (2 atoms): 12 to 28 s each on 8 vCPUs (AMD EPYC).", "r²SCAN+rVV10 single point, with a search for lower states, in our DFT code, 4 runs (48 atoms): 31 to 189 s each on 8 vCPUs (AMD EPYC, Intel Xeon).", "r²SCAN+rVV10 single point of a reference in our DFT code, 2 runs (2 atoms): 8 s each on 8 vCPUs (AMD EPYC, Intel Xeon)."]}